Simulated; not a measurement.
{"formula": "GeP", "space_group": "R-3m", "property": "electric field gradients and quadrupole couplings", "method": {"name": "r²SCAN+rVV10", "program": "dft", "known_error": "In our tests on 74 crystals, 83 quadrupole couplings of various elements lay typically 10% from the measured ones, and within 25% four times in five, though small ones can be far off."}, "notes": ["The gradients are for atoms at rest. Vzz is the tensor's principal value of largest size. A coupling is the size of eQVzz/h, for the isotope's tabulated quadrupole moment Q (Stone, IAEA, INDC(NDS)-0833, 2021)."], "caution": "Some of these results are doubtful; see the notes after them.", "structure": {"cell": {"a": 3.626, "c": 23.023}, "sites": [["Ge", "6c", 0, 0, 0.0531], ["P", "6c", 0, 0, 0.2349]], "relaxed_in": "r²SCAN+rVV10", "starting_structure": "a calculated one from the Alexandria database"}, "values": {"sites": {"Ge": {"Vzz_1e21_V_per_m2": -1.49, "asymmetry": 0.0, "Vzz_axis": "along c (towards a neighbouring Ge)", "isotope": "73Ge", "quadrupole_coupling_size_MHz": 7.07, "highest_NQR_line_MHz": 1.18}, "P": {"Vzz_1e21_V_per_m2": -5.48, "asymmetry": 0.0}}}, "ground_state": {"method": "r²SCAN+rVV10", "program": "dft", "energy_above_hull_meV_per_atom": 18, "magnetic_order": "none"}, "notes_on_the_results": {"notes": ["By Löwdin's projections, Ge's p orbital along the axis of Vzz holds 0.88 electrons, and the two across it 0.82 each on average. These counts move charge from anions to cations, so they compare only between sites with like neighbours, and to about 0.03 electron. In our tests an imbalance of under 0.2 electron followed the gradient poorly.", "At P, a coarser mesh of k-points may change the gradient by up to a quarter, or by 0.04 × 10²¹ V/m² where it is small.", "The remaining notes are on the crystal's structure and ground state.", "The crystal lies 18 meV per atom above another structure of this formula, a measured one (COD 1562070) in space group C2/m.", "The ground state's bands, in r²SCAN+rVV10, touch or overlap only slightly, and that functional can close a real gap."]}, "run_times": {"this_property": ["r²SCAN+rVV10 single point with electric field gradients, 2 runs (4 atoms): 11 s (6,125 k-points) and 22 s (12,500 k-points) on 16 vCPUs (Intel Xeon).", "r²SCAN+rVV10 single point (4 atoms, 2,700 k-points): 24 s on 4 vCPUs (Intel Xeon).", "Together these used 10 vCPU-minutes."]}}